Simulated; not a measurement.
{"formula": "Ba5O4(OH)2", "space_group": "P-3m1", "property": "band gap", "method": {"name": "HSE06, without phonons or spin–orbit coupling, but for the values that name the coupling", "program": "dft", "known_error": "In our tests on 150 semiconductors to which it gave 1 to 4 eV, HSE06 missed the measured gap by 0.3 eV on average, and was up to about 1 eV too narrow in ionic ones."}, "values": {"band_gap_eV": 3.66, "gap_type": "direct", "valence_top_at": "M", "conduction_bottom_at": "M", "least_direct_gap_eV": 3.66, "band_gap_with_spin_orbit_eV": 3.63}, "structure": {"cell": {"a": 3.951, "c": 18.144}, "sites": [["Ba", "1a", 0, 0, 0], ["Ba", "2d", "1/3", "2/3", 0.1736], ["Ba", "2d", "1/3", "2/3", 0.6521], ["O", "2c", 0, 0, 0.2604], ["O", "2d", "1/3", "2/3", 0.4223], ["O", "2d", "1/3", "2/3", 0.9132], ["H", "2d", "1/3", "2/3", 0.4754]], "relaxed_in": "r²SCAN+rVV10", "starting_structure": "a calculated one, made by putting other elements into a structure from the Materials Project or the Crystallography Open Database and relaxing it with the learned potential PET-OMat"}, "ground_state": {"method": "r²SCAN+rVV10", "program": "dft", "energy_above_hull_meV_per_atom": 46, "band_gap_eV": 2.65, "magnetic_order": "none"}, "notes_on_the_results": {"notes": ["The gap with spin–orbit coupling is HSE06's, less the 0.03 eV that the coupling takes from the gap in r²SCAN on this structure."]}, "run_times": {"this_property": ["HSE06 single point with band energies (13 atoms, 36 k-points, bands at 3 k-points): 13 s on 16 vCPUs (Intel Xeon).", "r²SCAN single point, 2 runs (13 atoms): 5 s (36 k-points) and 12 s (200 k-points) on 4 vCPUs (Intel Xeon).", "r²SCAN single point with band energies, 2 runs (13 atoms, 36 k-points): 6 s (bands at 6 k-points) and 11 s (bands at 55 k-points) on 4 vCPUs (Intel Xeon).", "r²SCAN+SOC single point with band energies (13 atoms, 36 k-points, with a search for the band edges over many further k-points): 19 s on 16 vCPUs (Intel Xeon).", "Together these used 11 vCPU-minutes.", "Of these, the runs added for a study of the band edges with spin–orbit coupling (methods run: r²SCAN, r²SCAN+SOC) used 7.3 vCPU-minutes.", "A calculation may also rest on runs that weren't added for it."]}}